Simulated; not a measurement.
{"formula": "MgAl2O4", "space_group": "Fd-3m", "property": "a dopant's or impurity's charge states, levels and formation energy", "of": {"defect": "Cr on Al's site"}, "series": ["Guests on Al's site in MgAl2O4 (Fd-3m)", "Cr on Al's site in different crystals"], "results": {"r²SCAN": {"method": {"name": "r²SCAN supercell at one k-point, searched from several starting structures in PBEsol, corrected for its size, and set against HSE06's band edges", "program": "VASP 6.6.1 for the supercells and the alignment of the band edges, and our DFT code for the host's permittivities, gap in HSE06 and competing phases, with our own scripts for the search, the relaxations and the size correction", "known_error": "As it's run here, against 45 measured levels of 3d metals on a site (19 in Si or Ge), this method was 0.21 eV off on average, or 17% of the gap (101% at worst), and mostly too high, where guessing mid-gap is 24% off. Any that it didn't find in the gap (8) count as at its edge. That missed our pass mark, since it often mistook the change from one guest to another. As it's run here, 30 levels of 3d metals were 0.19 eV from measured ones on average, or 22% of their mean depth, and mostly too high. Any that it didn't find in the gap (1) count as at its edge. The tests of the method as it's run here weren't blind: the calculation, and our rules for which values count, were refined after results on those cases had been seen, though nothing was fitted to them. With earlier builds and no larger supercell, a blind test passed our mark on 28 levels of Ti to Cu, nearly all in tetrahedral semiconductors, whose depths were 0.18 eV from measured ones on average (21% of the mean depth), though both in gaps of over 3.5 eV were 0.8 eV too high. Formation energies were checked only for 8 interstitial 3d metals in Si, and were 0.43 eV (16%) from measured ones on average, and mostly too low.", "formation_energies": "They are VASP's, all lowered by 0.07 eV, which is our DFT code's difference from it on single points at a charge of 0, each with its own elements. That is because VASP's PAW files here are lighter."}, "values": {"host_band_gap_in_HSE06_eV": 7.18, "stable_charges": [2, 1, 0, -1], "further_charges_may_be_stable": true, "transition_levels": [{"charges": "+2/+1", "above_valence_band_eV": 0.53, "below_conduction_band_eV": 6.65}, {"charges": "+1/0", "above_valence_band_eV": 1.87, "below_conduction_band_eV": 5.31}, {"charges": "0/-1", "above_valence_band_eV": 6.42, "below_conduction_band_eV": 0.77}], "formation_energy_with_fermi_level_at_valence_band_top_eV": {"+3": -1.97, "+2": -2.35, "+1": -1.82, "0": 0.05, "-1": 6.47, "-2": 14.57}, "formation_energy_with_fermi_level_in_mid_gap_eV": 0.05, "growth_for_these_energies": {"favours_the_defect": "most", "chemical_potentials_from_elements_at_0_K_eV": {"Cr": 0.0, "Al": -2.11}, "in_equilibrium_with": ["solid MgCr₂O₄ from the Materials Project"]}, "unpaired_electrons": {"+2": 1, "+1": 2, "0": 3, "-1": 4}, "capture_of_a_carrier": {"charge_before": 1, "captures": "electron", "zero_phonon_line_eV": 5.31, "relaxation_energy_eV": 1.03, "mean_phonon_energy_meV": 86, "huang_rhys_factor": 12.0, "classical_barrier_to_nonradiative_capture_eV": 4.43, "emission_peak_if_radiative_eV": 4.28, "emission_width_at_300_K_eV": 0.73}}, "bader_charges": {"method": "Bader's partition of r²SCAN's density in our DFT code, on VASP's structures and spins, in units of e. They are usually much smaller than formal charges.", "by_the_cell's_charge": {"+2": {"guest": 2.23, "atom_that_it_replaces": 2.59, "nearest_neighbours": [{"element": "O", "count": 6, "mean_charge": -1.43, "in_the_perfect_crystal": -1.73}]}, "+1": {"guest": 2.09, "atom_that_it_replaces": 2.59, "nearest_neighbours": [{"element": "O", "count": 6, "mean_charge": -1.52, "in_the_perfect_crystal": -1.73}]}, "0": {"guest": 1.83, "atom_that_it_replaces": 2.59, "nearest_neighbours": [{"element": "O", "count": 6, "mean_charge": -1.61, "in_the_perfect_crystal": -1.73}]}, "−1": {"guest": 1.42, "atom_that_it_replaces": 2.59, "nearest_neighbours": [{"element": "O", "count": 6, "mean_charge": -1.68, "in_the_perfect_crystal": -1.73}]}}}, "second_code": {"method": "Our DFT code repeated the stable states in r²SCAN as single points on VASP's structures and spins, with its own PAW files and its own energies of the elements. It then searched each for a lower electronic state, with the spin free and the atoms held. The structures, the band edges, any change in a larger supercell and any hydrogen-like estimate are taken from the first calculation, so those aren't checked.", "levels_above_valence_band": {"(+2/+1)": {"VASP_eV": 0.53, "dft_eV": 0.53, "difference_as_percent_of_the_gap": -0.1}, "(+1/0)": {"VASP_eV": 1.87, "dft_eV": 1.91, "difference_as_percent_of_the_gap": 0.5}, "(0/−1)": {"VASP_eV": 6.42, "dft_eV": 6.43, "difference_as_percent_of_the_gap": 0.3}}, "formation_energy_from_the_elements_in_mid_gap": {"VASP_eV": 2.23, "dft_eV": 2.16, "difference_as_percent": -3.0}, "search_by_charge": {"+2": "It found no state more than 0.05 eV lower.", "+1": "It found no state more than 0.05 eV lower.", "0": "It found no state more than 0.05 eV lower.", "−1": "It found no state more than 0.05 eV lower."}}}, "HSE06": {"method": {"name": "HSE06 supercell at one k-point, with the atoms relaxed from where r²SCAN left them after a search in PBEsol, and corrected for its size", "program": "Our DFT code, after the semilocal runs in VASP 6.6.1, with our own scripts for the search, the relaxations and the size correction", "known_error": "As it's run here, against 45 measured levels of 3d metals on a site (19 in Si or Ge), this method was 0.18 eV off on average, or 16% of the gap (101% at worst), where guessing mid-gap is 24% off. Any that it didn't find in the gap (7) count as at its edge. That missed our pass mark, since it often mistook the change from one guest to another. As it's run here, 30 levels of 3d metals were 0.18 eV from measured ones on average, or 21% of their mean depth. Any that it didn't find in the gap (5) count as at its edge. The tests of the method as it's run here weren't blind: the calculation, and our rules for which values count, were refined after results on those cases had been seen, though nothing was fitted to them."}, "values": {"host_band_gap_eV": 7.18, "stable_charges": [1, 0, -1], "transition_levels": [{"charges": "+1/0", "above_valence_band_eV": 1.48, "below_conduction_band_eV": 5.7}, {"charges": "0/-1", "above_valence_band_eV": 6.04, "below_conduction_band_eV": 1.14}], "capture_of_a_carrier": {"charge_before": 1, "captures": "electron", "zero_phonon_line_eV": 5.7, "relaxation_energy_eV": 1.09, "mean_phonon_energy_meV": 90, "huang_rhys_factor": 12.1, "classical_barrier_to_nonradiative_capture_eV": 4.89, "emission_peak_if_radiative_eV": 4.61, "emission_width_at_300_K_eV": 0.76}}}, "DD-RSH-CAM": {"method": {"name": "DD-RSH-CAM supercell at one k-point, with the atoms relaxed from where r²SCAN left them after a search in PBEsol, and corrected for its size", "program": "Our DFT code, after the semilocal runs in VASP 6.6.1, with our own scripts for the search, the relaxations and the size correction", "known_error": "As it's run here, against 42 measured levels of 3d metals on a site (19 in Si or Ge), this method was 0.23 eV off on average, or 19% of the gap (89% at worst), where guessing mid-gap is 24% off. Any that it didn't find in the gap (7) count as at its edge. That missed our pass mark, since it often mistook the change from one guest to another. It gave no value for 3 more. As it's run here, 27 levels of 3d metals were 0.44 eV from measured ones on average, or 51% of their mean depth. We count that as a miss. Any that it didn't find in the gap (7) count as at its edge. It gave no value for 3 more, which may be the harder ones. The tests of the method as it's run here weren't blind: the calculation, and our rules for which values count, were refined after results on those cases had been seen, though nothing was fitted to them."}, "values": {"host_band_gap_eV": 9.23, "stable_charges": null, "transition_levels": [{"charges": "+1/0", "above_valence_band_eV": 2.02, "below_conduction_band_eV": 7.21}, {"charges": "0/-1", "above_valence_band_eV": 7.21, "below_conduction_band_eV": 2.03}], "capture_of_a_carrier": {"charge_before": -1, "captures": "hole", "zero_phonon_line_eV": 7.21, "relaxation_energy_eV": 1.92, "mean_phonon_energy_meV": 67, "huang_rhys_factor": 28.5, "classical_barrier_to_nonradiative_capture_eV": 3.62, "emission_peak_if_radiative_eV": 5.28, "emission_width_at_300_K_eV": 0.91}}}}, "agreement": "The functionals r²SCAN and HSE06 agree that this defect can turn positive (a donor level) or negative (an acceptor level), but not on its charges: in r²SCAN it is stable at a charge of +2, +1, 0 and −1; in HSE06 at +1, 0 and −1. A level counts here however deep it is, and needn't dope the crystal. Further charges may be stable in r²SCAN. The defect has no settled list of charges in DD-RSH-CAM. Of the levels that can be compared, (0/−1) differs most: r²SCAN, HSE06 and DD-RSH-CAM put it 89%, 84% and 78% of the way up their gaps, and differ by 11% of the gap. These results aren't independent: the hybrids start from r²SCAN's structures and spins, or from each other's, and try no other charge, and r²SCAN takes HSE06's band edges. At a charge of +3 their spins differ, with a net moment of 0 μB in r²SCAN, 0 μB in HSE06 and 2 μB in DD-RSH-CAM.", "formation_energy_from_the_elements_in_mid_gap": {"about": "The guest comes from its element at 0 K, and any atom that it replaces returns to its own, so no compound limits their chemical potentials. The Fermi level is in the middle of HSE06's gap, and each method has its own lowest charge there. The elements have r²SCAN's structures and magnetic orders in each method, but for weak moments and moves worth under 0.05 eV, and any change that r²SCAN found in a larger supercell is added in each. Unless it's noted otherwise, the r²SCAN and rev-vdW-DF2 values are VASP's, shifted by our DFT code's difference from it on single points in r²SCAN. The HSE06 value comes from the same code and supercells as its levels, with no dispersion forces. The rev-vdW-DF2 value comes from single points in VASP on r²SCAN's structures and spins, at each charge within 0.5 eV of the lowest in r²SCAN. HSE06's and rev-vdW-DF2's formation energies haven't been checked against measurements. HSE06's value rests on elemental Cr, and a hybrid is poorly suited to a magnetic metal.", "r²SCAN": {"program": "VASP, shifted towards our DFT code", "charge": 0, "energy_eV": 2.16}, "HSE06": {"program": "our DFT code", "charge": 0, "energy_eV": 1.9, "by_charge_with_fermi_level_at_valence_band_top_eV": {"+1": 0.41, "0": 1.9, "−1": 7.93}}, "rev-vdW-DF2": {"program": "VASP, shifted towards our DFT code", "charge": 0, "energy_eV": 2.76}, "agreement": {"on_the_sign": "they agree", "spread_eV": 0.86, "spread_as_percent_of_the_mean_size": 38}}, "explaining_quantities": {"about": "These are for the first supercell, and the charges that came out stable, except those whose energy is only an estimate. Each functional relaxes from the last one's structure, and stops once it's predicted to gain under 8 meV more (16 in r²SCAN, after its first step), so distances may be a few hundredths of an Å off its own minimum, or still the last one's. One k-point can split bonds that should be equal, by as much as 6% for a soft centre in a narrow gap, and so a splitting of that size doesn't show a real distortion. A guest's move off its site may be false too. Orbitals are Kohn–Sham ones at the supercell's one k-point, which misses the band edges, and count from that functional's own valence-band top with no correction for the cell's charge, so they aren't transition levels. The nearest atoms needn't all be bonded.", "host_band_edges_on_r²SCAN's_structure_with_the_mean_potentials_aligned": {"r²SCAN": {"valence_band_top_eV": 0.0, "conduction_band_bottom_eV": 6.2}, "HSE06": {"valence_band_top_eV": -0.86, "conduction_band_bottom_eV": 6.32}}, "host_static_permittivity_in_r²SCAN_principal_values": [8.0, 8.0, 8.0], "r²SCAN": {"moments_and_shares": "within VASP's atomic spheres", "nearest_atoms_of_the_replaced_atom_Å": {"O": [1.92, 1.92, 1.92, 1.92, 1.92, 1.92]}, "by_charge": {"+2": {"no_atom_moved_in_this_functional": true, "nearest_atoms_Å": {"O": [1.86, 1.86, 1.86, 1.86, 1.89, 1.89]}, "guest_off_its_site_Å": 0.0, "largest_move_of_a_host_atom_Å": 0.07, "the_cell's_moment_μB": 1, "moment_on_the_guest_μB": 1.13, "highest_filled_orbital": {"eV": -0.1, "percent_on_the_guest": 0}, "lowest_empty_orbital": {"eV": 0.39, "percent_on_the_guest": 70}}, "+1": {"nearest_atoms_Å": {"O": [1.91, 1.91, 1.91, 1.91, 1.94, 1.94]}, "guest_off_its_site_Å": 0.0, "largest_move_of_a_host_atom_Å": 0.04, "the_cell's_moment_μB": 2, "moment_on_the_guest_μB": 1.86, "highest_filled_orbital": {"eV": 0.41, "percent_on_the_guest": 65}, "lowest_empty_orbital": {"eV": 1.14, "percent_on_the_guest": 80}}, "0": {"nearest_atoms_Å": {"O": [1.99, 1.99, 1.99, 1.99, 1.99, 1.99]}, "guest_off_its_site_Å": 0.0, "largest_move_of_a_host_atom_Å": 0.08, "the_cell's_moment_μB": 3, "moment_on_the_guest_μB": 2.65, "highest_filled_orbital": {"eV": 1.53, "percent_on_the_guest": 80}, "lowest_empty_orbital": {"eV": 5.5, "percent_on_the_guest": 78}}, "-1": {"nearest_atoms_Å": {"O": [2.04, 2.04, 2.05, 2.05, 2.26, 2.26]}, "guest_off_its_site_Å": 0.0, "largest_move_of_a_host_atom_Å": 0.36, "the_cell's_moment_μB": 4, "moment_on_the_guest_μB": 3.35, "highest_filled_orbital": {"eV": 5.16, "percent_on_the_guest": 83}, "lowest_empty_orbital": {"eV": 6.52, "percent_on_the_guest": 83}}}}, "HSE06": {"moments_and_shares": "Hirshfeld's and Voronoi's, in our DFT code", "nearest_atoms_of_the_replaced_atom_Å": {"O": [1.92, 1.92, 1.92, 1.92, 1.92, 1.92]}, "by_charge": {"+1": {"nearest_atoms_Å": {"O": [1.9, 1.9, 1.9, 1.9, 1.92, 1.92]}, "guest_off_its_site_Å": 0.0, "largest_move_of_a_host_atom_Å": 0.04, "the_cell's_moment_μB": 2, "moment_on_the_guest_μB": 1.9, "highest_filled_orbital": {"eV": -0.08, "percent_on_the_guest": 0}, "lowest_empty_orbital": {"eV": 2.71, "percent_on_the_guest": 75}}, "0": {"nearest_atoms_Å": {"O": [1.97, 1.97, 1.97, 1.97, 1.98, 1.97]}, "guest_off_its_site_Å": 0.0, "largest_move_of_a_host_atom_Å": 0.07, "the_cell's_moment_μB": 3, "moment_on_the_guest_μB": 2.74, "highest_filled_orbital": {"eV": 0.98, "percent_on_the_guest": 66}, "lowest_empty_orbital": {"eV": 7.17, "percent_on_the_guest": 68}}, "-1": {"nearest_atoms_Å": {"O": [2.04, 2.04, 2.04, 2.04, 2.25, 2.25]}, "guest_off_its_site_Å": 0.0, "largest_move_of_a_host_atom_Å": 0.34, "the_cell's_moment_μB": 4, "moment_on_the_guest_μB": 3.54, "highest_filled_orbital": {"eV": 4.67, "percent_on_the_guest": 71}, "lowest_empty_orbital": {"eV": 8.02, "percent_on_the_guest": 3}}}}, "DD-RSH-CAM": {"moments_and_shares": "Hirshfeld's and Voronoi's, in our DFT code", "nearest_atoms_of_the_replaced_atom_Å": {"O": [1.91, 1.91, 1.91, 1.91, 1.91, 1.91]}, "by_charge": {"+3": {"is_settled": false, "nearest_atoms_Å": {"O": [1.73, 1.79, 1.87, 1.88, 1.88, 1.88]}, "guest_off_its_site_Å": 0.02, "largest_move_of_a_host_atom_Å": 0.2, "the_cell's_moment_μB": 2, "moment_on_the_guest_μB": 1.1, "highest_filled_orbital": {"eV": -0.09, "percent_on_the_guest": 0}, "lowest_empty_orbital": {"eV": 4.06, "percent_on_the_guest": 0}}, "+1": {"is_settled": false, "nearest_atoms_Å": {"O": [1.89, 1.89, 1.89, 1.89, 1.91, 1.91]}, "guest_off_its_site_Å": 0.0, "largest_move_of_a_host_atom_Å": 0.04, "the_cell's_moment_μB": 2, "moment_on_the_guest_μB": 1.94, "highest_filled_orbital": {"eV": -0.09, "percent_on_the_guest": 0}, "lowest_empty_orbital": {"eV": 5.52, "percent_on_the_guest": 78}}, "0": {"is_settled": false, "nearest_atoms_Å": {"O": [1.97, 1.97, 1.97, 1.97, 1.97, 1.97]}, "guest_off_its_site_Å": 0.0, "largest_move_of_a_host_atom_Å": 0.07, "the_cell's_moment_μB": 3, "moment_on_the_guest_μB": 2.78, "highest_filled_orbital": {"eV": -0.01, "percent_on_the_guest": 1}, "lowest_empty_orbital": {"eV": 10.08, "percent_on_the_guest": 3}}, "-1": {"is_settled": false, "nearest_atoms_Å": {"O": [2.05, 2.05, 2.05, 2.05, 2.24, 2.24]}, "guest_off_its_site_Å": 0.0, "largest_move_of_a_host_atom_Å": 0.34, "the_cell's_moment_μB": 4, "moment_on_the_guest_μB": 3.6, "highest_filled_orbital": {"eV": 3.9, "percent_on_the_guest": 65}, "lowest_empty_orbital": {"eV": 10.14, "percent_on_the_guest": 2}}}}}, "structure": {"host": {"relaxed_in": "r²SCAN", "relaxed_by": "our DFT code", "origin_choice": 2, "cell": {"a": 8.085}, "sites": [["Mg", "8a", 0.125, 0.125, 0.125], ["Al", "16d", 0.5, 0.5, 0.5], ["O", "32e", 0.2636, 0.2636, 0.2636]], "starting_structure": "a measured one from the Crystallography Open Database"}, "defect_in_r²SCAN": {"supercell_vectors_Å": [[-8.085, -4.042, 4.042], [-4.042, 4.042, 8.085], [-4.042, 8.085, -4.042]], "the_16_nearest_atoms_from_the_guest_by_charge_Å": {"+2": [["O", -1.86, -0.08, -0.08], ["O", 1.86, 0.08, 0.08], ["O", -0.08, -0.09, -1.86], ["O", 0.08, 0.09, 1.86], ["O", 0.1, 1.88, 0.1], ["O", -0.1, -1.89, -0.1], ["Al", -0.01, 2.06, 2.05], ["Al", 0.02, -2.07, -2.05], ["Al", -2.05, -2.07, 0.02], ["Al", 2.05, 2.06, -0.01], ["Al", -2.06, 0.01, -2.06], ["Al", 2.06, -0.01, 2.06], ["O", -1.88, -1.87, -1.87], ["O", 1.88, 1.87, 1.88], ["Mg", -1.03, 3.06, -1.03], ["Mg", 1.03, -3.06, 1.03]], "+1": [["O", -0.1, -0.09, -1.9], ["O", 0.1, 0.1, 1.9], ["O", -0.11, -1.91, -0.1], ["O", 0.11, 1.91, 0.1], ["O", 1.93, 0.11, 0.11], ["O", -1.94, -0.11, -0.11], ["Al", 2.05, 2.04, 0.0], ["Al", 2.05, 0.0, 2.04], ["Al", -2.06, -2.04, 0.0], ["Al", -2.06, 0.0, -2.04], ["Al", 0.0, 2.05, 2.05], ["Al", -0.01, -2.05, -2.05], ["O", 1.9, 1.9, 1.9], ["O", -1.9, -1.9, -1.9], ["Mg", 1.03, -3.05, 1.03], ["Mg", -1.03, 3.05, -1.03]], "0": [["O", 1.98, 0.13, 0.13], ["O", -1.98, -0.14, -0.13], ["O", -0.13, -0.13, -1.98], ["O", 0.13, 0.13, 1.98], ["O", 0.13, 1.98, 0.13], ["O", -0.13, -1.98, -0.13], ["Al", -2.04, -0.01, -2.04], ["Al", 2.04, 0.01, 2.04], ["Al", 0.01, 2.04, 2.04], ["Al", -0.01, -2.04, -2.04], ["Al", 2.04, 2.04, 0.01], ["Al", -2.04, -2.04, -0.01], ["O", 1.93, 1.93, 1.93], ["O", -1.93, -1.93, -1.93], ["Mg", -3.04, 1.02, 1.01], ["Mg", 3.04, -1.02, -1.01]], "-1": [["O", -0.16, -0.19, -2.03], ["O", 0.15, 0.19, 2.03], ["O", 2.03, 0.19, 0.16], ["O", -2.03, -0.19, -0.16], ["O", 0.2, 2.24, 0.2], ["O", -0.2, -2.24, -0.2], ["Al", 2.04, 0.05, 2.03], ["Al", -2.04, -0.05, -2.04], ["Al", -0.03, -2.08, -2.04], ["Al", -2.04, -2.08, -0.03], ["Al", 2.04, 2.08, 0.03], ["Al", 0.03, 2.08, 2.04], ["Mg", 1.0, 1.01, -3.0], ["Mg", -3.0, 1.0, 0.99], ["Mg", 3.0, -1.0, -1.0], ["Mg", -1.0, -1.01, 3.0]]}}}, "notes": {"on all the methods": ["Charges from +3 to −3 were calculated, in a supercell of 84 atoms whose images lie 9.9 Å apart. There, at one mean-value k-point, away from Γ, VASP relaxed 72 defect structures with PBEsol, and then, with r²SCAN, the best at each charge that the defect held. A relaxation stops, often at its first step in the second functional, once it is predicted to gain under 4 meV more in the first or 8 meV in the second (16 after its first step), and that gain is counted. One that runs out of steps may have up to 50 meV left. The size correction (after Kumagai and Oba) uses a static permittivity of 8.0. Of the structures in PBEsol, 20 began from random distortions, at charges of +3, +2, +1, 0 and −1. Where PBEsol left other forms near the best there, the lowest few were relaxed in r²SCAN too. Last, four in PBEsol began from the best structure of a nearby charge. That stage found no clearly lower state that is counted.", "With r²SCAN, VASP also ran the states that are stable or nearly so in a larger supercell, of 182 atoms whose images lie 12.8 Å apart, but not every run there finished and came to rest. So they all keep the first cell's energies.", "Only the nearest neighbours are listed, so longer bonds may be left out.", "Every value leaves out spin–orbit coupling, which in r²SCAN hardly changes the host's gap.", "The host was relaxed with its symmetry kept. On a coarser k-mesh that both codes took, VASP's gap with the supercell's PAW files differs from our DFT code's in HSE06 by −0.018 eV (−0.3%), and in DD-RSH-CAM by −0.079 eV (−0.9%). The conduction-band bottom is set by our DFT code's gap, so depths below it from VASP's cells would change by as much against VASP's own.", "DD-RSH-CAM's share of exact exchange comes from the electronic permittivity in r²SCAN, and wasn't made self-consistent. Fitted to the screening in the random-phase approximation on r²SCAN's bands, its inverse range is 1.50 Å⁻¹.", "The search can still miss a lower structure. In 91 settled defects of a random sample, twelve further random starting structures at each charge that they held lowered the least energy at some Fermi level by over 0.1 eV in 11, in r²SCAN's first supercell. The median of those falls was 0.4 eV (17% of the gap), and the largest 1.9 eV. Counting unstable charges too, 27 of 424 states fell by over 0.1 eV. This record's values include no such further random structures.", "To scale any error here, 0.1 eV is 1.4% of this crystal's gap in HSE06. The tests and other runs of ours that the methods' notes cite mostly used earlier builds of the programs."], "on r²SCAN": ["At a charge of −3, HSE06's search found another spin lower, by up to 1.51 eV. That may not have been run or counted in r²SCAN, so its energy there may be too high, and a level wrong or missing.", "Aligned by the mean electrostatic potential, HSE06's valence-band top lies 0.86 eV below r²SCAN's, and its conduction-band bottom 0.11 eV above r²SCAN's, whose gap is 6.20 eV with the supercell's settings. Unless it is said below, a deep level stays put while those edges move, so its depth changes by that edge's shift.", "At a charge of +2, with one unpaired electron and 83% of the atoms' spin on one Cr, it has 6 O at 1.86 to 1.89 Å, where Al had 6 O at 1.92 Å. At a charge of +1, with two unpaired electrons and 94% of the atoms' spin on one Cr, it has 6 O at 1.91 to 1.94 Å, where Al had 6 O at 1.92 Å. At a charge of 0, with three unpaired electrons and 98% of the atoms' spin on one Cr, it has 6 O at 1.99 Å, where Al had 6 O at 1.92 Å. At a charge of −1, with four unpaired electrons and 96% of the atoms' spin on one Cr, it has 6 O at 2.04 to 2.26 Å, where Al had 6 O at 1.92 Å.", "At a charge of +1 the defect can capture an electron from the conduction-band bottom, which frees 5.31 eV. The atoms then move, by 1.0 amu^½ Å in mass-weighted distance, and give 1.03 eV to phonons, so the emission peaks at 4.28 eV. Of that relaxation, 0.46 eV is the correction for the cell's size, mostly for the ions' polarisation beyond it. The motion and its forces are only those within the cell. By the forces that set off that motion, the phonons' mean energy is 86 meV, and so the Huang–Rhys factor is 12. That makes the band 0.70 eV wide at half its height in the cold, and 0.73 eV at 300 K. The two states' parabolas cross 4.4 eV up, which is the classical barrier to capture without light. Any error in HSE06's gap passes into these energies. Stiff modes rule the phonons' mean energy, so the Huang–Rhys factor is a lower bound. This isn't the light of a transition within Cr's own d or f shells, which wasn't calculated. In our tests of an earlier version of this method in GaN, emission peaks were 0.15 to 0.9 eV too low, or 4 to 26% of its gap.", "At a charge of +1, −1 and −3 at least one starting structure didn't settle, or moved atoms too far out for this cell, and is left out. Where Cr has a partly filled d or f shell, its levels are less sure, since r²SCAN misplaces such a shell. At a charge of +3 a state with two unpaired electrons lay lowest in PBEsol, but had some of its charge in a band. So the one that was kept, with no unpaired electrons, may be an excited state, and that charge more stable than it seems.", "No formation energy is given at a charge of −3, where the spin that lay lowest in PBEsol had some of its charge in a band, so that the one that was kept may be an excited state.", "O₂ is taken as no richer than at 1000 K and 1 bar, and all else is at 0 K. With the Fermi level less than 1.82 eV above the valence-band top, or less than 0.71 eV below the conduction-band bottom, its energy is below zero, so it would form until it had pushed the Fermi level back.", "At a charge of +3, where it isn't stable, the last carriers may be the band's own, which only so small a cell holds near the defect. The size correction reaches 2.6 eV, so the energy at a charge of +3 is less sure. The level (+2/+1) lies inside r²SCAN's own valence band, and would leave the gap if it moved with that edge to HSE06's. By this method, the last hole at a charge of +2 is bound hardly more deeply, if at all, than one that traps itself in the perfect crystal, which gains 0.67 eV with its self-interaction avoided. So it may belong or pass to the host, and that charge may not be stable. HSE06 often makes so wide a gap too narrow, by a few tenths of an eV or, in the widest, by over 2 eV, so levels may lie further from one edge or both than is given, and one just inside the true gap may be missed. The edges' error also passes into the formation energies of charged states, and of those with a shallow or localised carrier.", "The chemical potentials rest on energies at 0 K in r²SCAN, by our DFT code, of the elements, the host and any competing phases, each relaxed within its symmetry and searched for lower magnetic states in small cells. Those phases were picked from lists of known and predicted crystals by earlier calculations and learned potentials' estimates, so one may have been missed. Unmeasured cells that seem to be only the host with a little of the guest weren't counted.", "The formation energy depends only on the difference between the two chemical potentials, and other pairs may give the same."], "on HSE06": ["Our DFT code then relaxed the perfect cell and nine of the defect's structures in HSE06, on the same lattice. The perfect cell's atoms hardly moved. The valence-band top and the gap of 7.18 eV are HSE06's by our DFT code for the crystal's own cell, whose atoms were relaxed likewise, but on a k-mesh and with its symmetry kept. That hardly changed the gap.", "At each structure's end our DFT code searched for a lower electronic state, with the net spin free. The atoms were held in that search, so it can miss a state that is lower only once they have moved. At a charge of −3 the state that counts is that search's, with four unpaired electrons, and lies 1.51 eV below the state with no net spin from which the search began, which is part of its gain on relaxing.", "As the Fermi level rises through the gap, the defect's charge goes from +1 to 0, then −1. (+1/0) lies 1.48 eV above the valence-band top and 5.70 eV below the conduction-band bottom. (0/−1) lies 6.04 eV above the valence-band top and 1.14 eV below the conduction-band bottom.", "Counting from the valence-band top, the study from r²SCAN's energies, in the same gap, has (+2/+1) at 0.53 eV; (+1/0) at 1.87 eV; (0/−1) at 6.42 eV.", "At a charge of +1, with two unpaired electrons and 94% of the atoms' spin on one Cr, it has 6 O at 1.91 Å, where Al had 6 O at 1.92 Å. At a charge of 0, with three unpaired electrons and 91% of the atoms' spin on one Cr, it has 6 O at 1.97 Å, where Al had 6 O at 1.92 Å. At a charge of −1, with four unpaired electrons and 88% of the atoms' spin on one Cr, it has 6 O at 2.04 to 2.25 Å, where Al had 6 O at 1.92 Å.", "The defect's own relaxation in HSE06 gained 0.09 eV at +3, 0.03 eV at +2, 0.02 eV at +1, 0.01 eV at 0, 0.00 eV at −1, 0.03 eV at −2 and 1.52 eV at −3.", "At a charge of +1 the defect can capture an electron from the conduction-band bottom, which frees 5.70 eV. The atoms then move, by 0.9 amu^½ Å in mass-weighted distance, and give 1.09 eV to phonons, so the emission peaks at 4.61 eV. Of that relaxation, 0.47 eV is the correction for the cell's size, mostly for the ions' polarisation beyond it. The motion and its forces are only those within the cell. By the forces that set off that motion, the phonons' mean energy is 90 meV, and so the Huang–Rhys factor is 12. That makes the band 0.74 eV wide at half its height in the cold, and 0.76 eV at 300 K. The two states' parabolas cross 4.9 eV up, which is the classical barrier to capture without light. Any error in HSE06's gap passes into these energies. Stiff modes rule the phonons' mean energy, so the Huang–Rhys factor is a lower bound. This isn't the light of a transition within Cr's own d or f shells, which wasn't calculated. This hybrid's light, as it's calculated here, wasn't checked against measurement.", "At a charge of +1, −1 and −3 at least one starting structure didn't settle, or moved atoms too far out for this cell, and is left out. Where Cr has a partly filled d or f shell, its levels are less sure, since its starting structures and spins come from semilocal functionals, and a hybrid too can misplace such a shell.", "These further numbers aren't settled. Another state at a charge of −3 isn't counted, since a carrier is held only weakly or loosely, and a distortion that wasn't calculated might trap it. If it is counted, then by HSE06's own states, at +3, +2, +1, 0, −1, −2 and −3, the uncounted state at a charge of −3 misses being stable by 2.57 eV. The energy of so spread an electron depends on the cell. At its one k-point, the perfect crystal's lowest empty level lies 0.78 eV above the conduction-band bottom, and the electron gains up to 0.17 eV by exchange with itself.", "HSE06 often makes so wide a gap too narrow, by a few tenths of an eV or, in the widest, by over 2 eV, so levels may lie further from one edge or both than is given, and one just inside the true gap may be missed."], "on DD-RSH-CAM": ["Our DFT code then relaxed the perfect cell and nine of the defect's structures in DD-RSH-CAM, on the same lattice. The perfect cell's atoms moved by up to 0.01 Å, which gained 0.05 eV, and the defect's structures were given the same moves beforehand. The valence-band top and the gap of 9.24 eV are DD-RSH-CAM's by our DFT code for the crystal's own cell, whose atoms were relaxed likewise, but on a k-mesh and with its symmetry kept. That narrowed the gap by 0.02 eV. DD-RSH-CAM's share of exact exchange falls from 100% at short range to 34% at long range, which is the inverse of the crystal's electronic permittivity, and is half way between at 0.3 Å.", "At a charge of +3 the last holes include some on the host's atoms, up to 5.9 Å from the guest. Their level of 0.41 eV is hardly deeper, if at all, than that of a hole in the perfect crystal, which we estimate at 1.49 eV. So that charge isn't counted. Whether a charge more positive than +1 is stable isn't known.", "At each structure's end our DFT code searched for a lower electronic state, with the net spin free. The atoms were held in that search, so it can miss a state that is lower only once they have moved. At a charge of −3 the state that counts is that search's, with four unpaired electrons, and lies 2.71 eV below the state with no net spin from which the search began, which is part of its gain on relaxing.", "As the Fermi level rises through the gap, the defect's charge seems to go from +3 to +1, then 0, then −1. (+3/+1) isn't settled, and came out 0.41 eV above the valence-band top and 8.83 eV below the conduction-band bottom. It takes more than one electron at once (negative U), and there the charge +2 lies 0.48 eV higher. (+1/0) lies 2.02 eV above the valence-band top and 7.21 eV below the conduction-band bottom. (0/−1) lies 7.21 eV above the valence-band top and 2.03 eV below the conduction-band bottom.", "Counting from the valence-band top, the study from r²SCAN's energies, in HSE06's gap of 7.2 eV, has (+2/+1) at 0.53 eV; (+1/0) at 1.87 eV; (0/−1) at 6.42 eV. That puts (+2/+1) 6.65 eV, (+1/0) 5.31 eV and (0/−1) 0.77 eV below HSE06's conduction-band bottom.", "At a charge of +3, with two unpaired electrons and 68% of the atoms' spin on one Cr and one O, it has 6 O at 1.73 to 1.88 Å, where Al had 6 O at 1.91 Å. At a charge of +1, with two unpaired electrons and 97% of the atoms' spin on one Cr, it has 6 O at 1.90 Å, where Al had 6 O at 1.91 Å. At a charge of 0, with three unpaired electrons and 93% of the atoms' spin on one Cr, it has 6 O at 1.97 Å, where Al had 6 O at 1.91 Å. At a charge of −1, with four unpaired electrons and 90% of the atoms' spin on one Cr, it has 6 O at 2.05 to 2.24 Å, where Al had 6 O at 1.91 Å.", "The defect's own relaxation in DD-RSH-CAM gained 0.90 eV at +3, 0.10 eV at +2, 0.04 eV at +1, 0.01 eV at 0, 0.01 eV at −1, 0.06 eV at −2 and 2.80 eV at −3.", "At a charge of −1 the defect can capture a hole from the valence-band top, which frees 7.21 eV. The atoms then move, by 2.1 amu^½ Å in mass-weighted distance, and give 1.92 eV to phonons, so the emission peaks at 5.28 eV. Of that relaxation, 0.48 eV is the correction for the cell's size, mostly for the ions' polarisation beyond it. The motion and its forces are only those within the cell. By the forces that set off that motion, the phonons' mean energy is 67 meV, and so the Huang–Rhys factor is 29. That makes the band 0.85 eV wide at half its height in the cold, and 0.91 eV at 300 K. The two states' parabolas cross 3.6 eV up, which is the classical barrier to capture without light. Any error in DD-RSH-CAM's gap passes into these energies. Stiff modes rule the phonons' mean energy, so the Huang–Rhys factor is a lower bound. This isn't the light of a transition within Cr's own d or f shells, which wasn't calculated. This hybrid's light, as it's calculated here, wasn't checked against measurement.", "At a charge of +1, −1 and −3 at least one starting structure didn't settle, or moved atoms too far out for this cell, and is left out. Where Cr has a partly filled d or f shell, its levels are less sure, since its starting structures and spins come from semilocal functionals, and a hybrid too can misplace such a shell.", "These further numbers aren't settled. Another state at a charge of −3 isn't counted, since a carrier is held only weakly or loosely, and a distortion that wasn't calculated might trap it. If it is counted, then by DD-RSH-CAM's own states, at +3, +2, +1, 0, −1, −2 and −3, the uncounted state at a charge of −3 misses being stable by 1.79 eV. The energy of so spread an electron depends on the cell. At its one k-point, the perfect crystal's lowest empty level lies 0.83 eV above the conduction-band bottom, and the electron gains up to 0.65 eV by exchange with itself.", "In our tests on oxides of Zn, Cd or main-group metals, DD-RSH-CAM's gap was usually wider than the measured one, in nine of them by 0.7 eV on average. So this gap may be too wide, and levels may lie nearer one edge or both than is given.", "The search can miss holes that are trapped on separate anions, and the hybrid was given a further start for them only where its notes say so, on one choice of atoms. So a state with several holes may lie lower than any here, by some tenths of an eV or more, which would move or add levels on the valence band's side."]}, "run_times": ["HSE06 single point, with a search for lower states, in our DFT code, 2 runs (84 atoms): 163 to 204 s each on 8 vCPUs (AMD EPYC).", "HSE06 relaxation, with a search for lower states, in our DFT code, 10 runs (84 atoms): 75 to 1,505 s each on 8 vCPUs (AMD EPYC, Intel Xeon).", "HSE06 band edges of the host in our DFT code (14 atoms): 12 s on 16 vCPUs (AMD EPYC).", "HSE06 relaxation of the host's own cell in our DFT code (14 atoms): 20 s on 8 vCPUs (AMD EPYC).", "HSE06 band edges of the host in our DFT code (14 atoms): 80 s on 8 vCPUs (Intel Xeon).", "DD-RSH-CAM single point, with a search for lower states, in our DFT code, 2 runs (84 atoms): 335 to 537 s each on 8 vCPUs (AMD EPYC).", "DD-RSH-CAM relaxation, with a search for lower states, in our DFT code, 10 runs (84 atoms): 305 to 5,632 s each on 8 vCPUs (AMD EPYC, Intel Xeon).", "DD-RSH-CAM band edges of the host in our DFT code (14 atoms): 18 s on 16 vCPUs (AMD EPYC).", "DD-RSH-CAM relaxation of the host's own cell in our DFT code (14 atoms): 108 s on 8 vCPUs (Intel Xeon).", "DD-RSH-CAM band edges of the host in our DFT code (14 atoms): 52 s on 8 vCPUs (AMD EPYC).", "HSE06 single point of a reference in our DFT code, 2 runs (1 to 2 atoms): 11 to 29 s each on 8 vCPUs (AMD EPYC).", "r²SCAN single point, with a search for lower states, in our DFT code, 5 runs (84 atoms): 34 to 162 s each on 8 vCPUs (AMD EPYC, Intel Xeon).", "r²SCAN single point of a reference in our DFT code, 2 runs (1 to 2 atoms): 3 to 8 s each on 8 vCPUs (AMD EPYC)."]}